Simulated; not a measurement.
{"formula": "Sc6Ga2ON", "space_group": "Fm-3m", "property": "relaxed structure and formation energy", "method": {"name": "r²SCAN", "program": "dft", "known_error": "On compounds other than oxides and halides in our tests, it missed measured formation enthalpies by 0.06 eV per atom and volumes by 1.6% on average. Its competing phases and elements may have used one too. Put on one zero, their energies agreed within 0.13 meV per atom in nine of ten, but about one magnetic run in fifty ended in another state."}, "notes": ["A learned potential took the relaxation's first steps, and DFT finished it. No distortion of lower symmetry was looked for, except any that an order of spins or orbitals brings, so the crystal may be unstable against one.", "The hull is built from a list of measured and predicted phases of these elements, in the same method. Most of those were relaxed by a learned potential and then loosely by DFT, which in a few left the potential's cell as it was.", "In our tests the cohesive energies of 22 transition metals missed by 0.4 eV per atom on average, and a compound carries its elements' errors in proportion.", "The states at the Fermi level are averaged over about 0.1 eV.", "Our list of phases has no other structure of this formula, so none was compared."], "values": {"formation_energy_eV_per_atom": -1.475, "energy_above_hull_meV_per_atom": 0, "cohesive_energy_eV_per_atom": 5.22, "band_gap_eV": 0.0, "states_at_fermi_level_per_eV_per_atom": 0.53, "unenhanced_sommerfeld_coefficient_mJ_per_K2_per_mol_of_atoms": 1.25, "density_g_per_cm3": 4.42, "volume_Å3_per_atom": 16.49, "magnetic_order": "none", "dimensions_of_bonding": 3, "is_polar": false, "nearest_neighbours_Å": {"Sc–N": 2.16, "Sc–O": 2.19, "Sc–Ga": 3.08}, "neighbours": {"Sc": "1 N at 2.16 Å, 1 O at 2.19 Å (N–Sc–O 180°), 8 Sc (4 at 3.05 and 4 at 3.10 Å) and 4 Ga at 3.08 Å", "Ga": "12 Sc at 3.08 Å [cuboctahedron]", "O": "6 Sc at 2.19 Å [OSc₆ octahedron]", "N": "6 Sc at 2.16 Å [NSc₆ octahedron]"}, "lowest_mixture_of_other_formulas": [{"formula": "Sc3GaN", "space_group": "Pm-3m", "share_of_atoms": 0.5, "formation_energy_eV_per_atom": -1.288, "structure_is_by_analogy": true}, {"formula": "Sc3GaO", "space_group": "Pm-3m", "share_of_atoms": 0.5, "formation_energy_eV_per_atom": -1.639, "structure_is_from": "OQMD"}], "energy_above_that_mixture_meV_per_atom": -11}, "structure": {"cell": {"a": 8.706}, "sites": [["Sc", "24e", 0.2521, 0, 0], ["Ga", "8c", 0.25, 0.25, 0.25], ["O", "4a", 0, 0, 0], ["N", "4b", 0.5, 0.5, 0.5]], "relaxed_in": "r²SCAN", "before_relaxation": {"source": "a calculated one from the Alexandria database", "space_group": "Fm-3m", "cell": {"a": 8.755}, "sites": [["Sc", "24e", 0.2522, 0, 0], ["Ga", "8c", 0.25, 0.25, 0.25], ["O", "4a", 0, 0, 0], ["N", "4b", 0.5, 0.5, 0.5]]}}, "notes_on_the_results": {"notes": ["The formation energy is relative to hcp Sc (ferromagnetic in r²SCAN, unlike the real metal; the moments lower it by about 40 meV per atom), α-Ga, O₂ molecules and N₂ molecules.", "The relaxed crystal is itself among the listed phases, one from Alexandria.", "No lower state came from starting with parallel or opposed spins. The first, coarse run had moments, which died in the relaxation."]}, "run_times": {"relaxation_and_ground_state": ["The learned potential PET-MAD, first guess at the structure, which DFT may not use (10 atoms): 15 s on 4 vCPUs (AMD EPYC).", "r²SCAN single point, 8 runs (10 atoms): from 5 s (6×6×6 k-mesh, light settings) to 20 s (6×6×6 k-mesh, spin-polarised, light settings) on 4 vCPUs (AMD EPYC), summing to 92 s.", "r²SCAN single point, 3 runs (20 atoms, 108 k-points, spin-polarised, light settings): 7 to 8 s each on 16 vCPUs (AMD EPYC), summing to 23 s.", "r²SCAN relaxation, 2 runs (10 atoms, 6×6×6 k-mesh, spin-polarised, 4 steps): 10 to 15 s each on 16 vCPUs (AMD EPYC).", "r²SCAN single point with band energies (10 atoms, 7×7×7 k-mesh, bands at 68 k-points): 15 s on 4 vCPUs (AMD EPYC).", "Together these used 21 vCPU-minutes."]}}